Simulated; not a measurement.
{"formula": "BiW2O2Cl8", "space_group": "P-1", "property": "relaxed structure and formation energy", "method": {"name": "r²SCAN+U+rVV10 (U = 3 eV on W)", "program": "dft", "known_error": "On oxides and halides with a U in our tests, it missed measured formation enthalpies by 0.03 eV per atom and volumes by 2% on average. Its competing phases and elements may have used any of our builds. Put on one zero, their energies agreed within 0.13 meV per atom in nine of ten, but about one magnetic run in fifty ended in another state."}, "notes": ["DFT took every step of the relaxation. No distortion of lower symmetry was looked for, except any that an order of spins or orbitals brings, so the crystal may be unstable against one.", "The values with spin–orbit coupling rest on a further run, with no atom moved and the spins started along c. All the others leave it out. Without spin–orbit coupling, the formation energy of a compound of Pb or Bi is probably too low.", "The hull is built from a list of measured and predicted phases of these elements, in the same method. Most of those were relaxed by a learned potential and then loosely by DFT, which in a few left the potential's cell as it was.", "The energies of the metals with a U, and of O₂, F₂ and Cl₂, each have a shift that is fitted to measured formation enthalpies.", "A label such as W1 counts that element's sites, in the structure's order.", "The formation energy is relative to rhombohedral Bi, W's fitted energy, O₂'s fitted energy and Cl₂'s fitted energy.", "Our list of phases has no other structure of this formula, so none was compared.", "The formation energy isn't corrected for spin–orbit coupling.", "The magnetic orders were compared without spin–orbit coupling, which is strong on W, and can change which is lowest.", "r²SCAN+U+rVV10 can choose the wrong magnetic order, or give one to a crystal that really has none."], "caution": "Some of these results are doubtful; see the notes after them.", "structure": {"cell": {"a": 7.562, "b": 8.22, "c": 10.463, "alpha": 94.67, "beta": 79.5, "gamma": 88.83}, "sites": [["Bi", "2i", 0.1363, 0.3235, 0.0741], ["W", "2i", 0.2163, 0.8864, 0.6425], ["W", "2i", 0.2847, 0.1008, 0.3565], ["O", "2i", 0.0248, 0.1031, 0.3681], ["O", "2i", 0.4617, 0.8941, 0.6359], ["Cl", "2i", 0.0924, 0.6406, 0.1043], ["Cl", "2i", 0.1524, 0.9667, 0.8672], ["Cl", "2i", 0.2051, 0.6119, 0.6877], ["Cl", "2i", 0.2248, 0.1827, 0.592], ["Cl", "2i", 0.2884, 0.3817, 0.2988], ["Cl", "2i", 0.2817, 0.8102, 0.4049], ["Cl", "2i", 0.3316, 0.0188, 0.1341], ["Cl", "2i", 0.4006, 0.347, 0.9037]], "relaxed_in": "r²SCAN+U+rVV10 (U = 3 eV on W)", "before_relaxation": {"source": "a calculated one from the Alexandria database", "space_group": "P-1", "cell": {"a": 7.756, "b": 8.925, "c": 11.176, "alpha": 88.95, "beta": 79.87, "gamma": 87.52}, "sites": [["Bi", "2i", 0.1256, 0.3308, 0.0849], ["W", "2i", 0.218, 0.8843, 0.648], ["W", "2i", 0.2821, 0.1023, 0.3542], ["O", "2i", 0.0211, 0.1047, 0.3646], ["O", "2i", 0.461, 0.8925, 0.6439], ["Cl", "2i", 0.09, 0.6249, 0.0924], ["Cl", "2i", 0.15, 0.9498, 0.8568], ["Cl", "2i", 0.2109, 0.6247, 0.6978], ["Cl", "2i", 0.2268, 0.1606, 0.5757], ["Cl", "2i", 0.2801, 0.3696, 0.2899], ["Cl", "2i", 0.2837, 0.8317, 0.4233], ["Cl", "2i", 0.3202, 0.0335, 0.1466], ["Cl", "2i", 0.3882, 0.3416, 0.9257]]}}, "values": {"formation_energy_eV_per_atom": -1.295, "energy_above_hull_meV_per_atom": 22, "band_gap_eV": 0.65, "gap_is_direct": false, "least_direct_gap_eV": 1.39, "density_g_per_cm3": 4.65, "volume_Å3_per_atom": 24.5, "magnetic_order": "antiferromagnetic", "kind_of_order_is_decided_in_this_method": true, "net_moment_μB_per_formula_unit": 0.0, "band_gap_with_spin_orbit_eV": 0.67, "dimensions_of_bonding": 2, "is_polar": false, "nearest_neighbours_Å": {"W–O": 1.85, "W–Cl": 2.33, "Bi–Cl": 2.45}, "neighbours": {"Bi": "7 Cl at 2.45 to 3.29 Å [1 more Cl at 3.49 Å]", "W1 and W2": "2 O at 1.85 to 1.95 Å (173 to 174° apart) and 4 Cl at 2.33 to 2.53 Å [WO₂Cl₄ octahedron, uneven bonds, angles 87 to 95°]", "O1 and O2": "2 W at 1.85 to 1.95 Å (173 to 175° apart)", "Cl1": "2 Bi at 2.61 and 2.79 Å (98° apart)", "Cl2, Cl3 and Cl7": "1 W at 2.33 to 2.35 Å and 1 Bi at 3.05 to 3.29 Å (W–Cl–Bi 93 to 94°)", "Cl4 and Cl6": "2 W at 2.46 to 2.53 Å (91 to 92° apart)", "Cl5": "1 W at 2.43 Å and 1 Bi at 2.81 Å (W–Cl–Bi 96°)", "Cl8": "1 Bi at 2.45 Å"}, "shortest_distances_of_other_pairs_Å": {"W–W": 3.56, "Bi–O": 3.67, "Bi–W": 3.92}, "lowest_mixture_of_other_formulas": [{"formula": "WOCl3", "space_group": "P4_2/mnm", "share_of_atoms": 0.385, "formation_energy_eV_per_atom": -1.344, "structure_is_from": "the Materials Project"}, {"formula": "BiCl3", "space_group": "Cmc2_1", "share_of_atoms": 0.308, "formation_energy_eV_per_atom": -1.146, "structure_is_from": "our own calculations"}, {"formula": "WCl3", "space_group": "R-3", "share_of_atoms": 0.205, "formation_energy_eV_per_atom": -1.085}, {"formula": "WO3", "space_group": "P2_1/c", "share_of_atoms": 0.103, "formation_energy_eV_per_atom": -2.194, "structure_is_from": "the Materials Project"}], "energy_above_that_mixture_meV_per_atom": 22}, "notes_on_the_results": {"notes": ["Through its 7 Cl, Bi shares edges with 1 Bi and 2 W. Through its 2 O and 4 Cl, each W shares edges with 1 Bi and 1 W, and corners with 2 W (W–O–W 173 to 175°).", "The strongest bonds, judged by their lengths, form layers, and the shortest contact between those is Cl–Cl at 3.27 Å.", "Started from a learned potential's guess instead, DFT ends with 2 of the 26 atoms over 0.15 Å from the places that are given, by up to 0.29 Å for Bi, in a cell that is strained by up to 2%. That is 11 meV higher for all 26 atoms together, though on another k-mesh.", "Occupations of the d shells' natural orbitals, out of 1 for each spin, with U = 3 eV on W: W1, majority 0.98, 0.48, 0.40, 0.39, 0.32 and minority 0.38, 0.37, 0.27, 0.26, 0.16; W2, majority 0.98, 0.91, 0.39, 0.35, 0.27 and minority 0.35, 0.33, 0.21, 0.17, 0.13.", "The electrons with a U may settle in several states, and this is the lowest that a search found in this cell.", "The band gap is indirect, from the zone-boundary point k = (0.5, 0, 0.5) to the zone-boundary point k = (0, 0.5, −0.5). The least direct gap lies at the zone-boundary point k = (0, 0, 0.5). Here k is in the reciprocal axes of the conventional cell.", "A U works against bonds between atoms of Mo or W, and favours moments in their place. In our tests the U stretched the Mo–Mo pairs of four halides 0.6 to 0.7 Å beyond their measured lengths, which r²SCAN alone missed by 0.2 to 0.3. It stretched two other crystals' by 0.2, and left several as they were. In this crystal, atoms of Mo or W have moments, and their polyhedra share edges or faces. Not all such neighbours really bond. But if these do, their moments, their couplings and the gap may be false, and a form with shorter bonds may be more stable. An oxide may also seem much more stable than it is: of 36 with such moments, the U lowered the energy above the hull in 28, and by over 100 meV per atom in 11.", "The gap in r²SCAN+U+rVV10 may be too narrow, but a U on Mo or W can also open a gap in a crystal that is really a metal."]}, "run_times": {"relaxation_and_ground_state": ["The learned potential PET-MAD, first guess at the structure, which DFT may not use (26 atoms): 15 s on 4 vCPUs (AMD EPYC).", "r²SCAN+U+rVV10 single point, 93 runs: from 9 s (26 atoms, 24 k-points, light settings) to 91 s (26 atoms, 96 k-points, spin-polarised) on 16 vCPUs, summing to 47 min.", "r²SCAN+U+rVV10 search for the lowest filling of the orbitals, 2 runs (26 atoms, 4 k-points, spin-polarised, light settings): 16 min each on 4 vCPUs (Intel Xeon).", "r²SCAN+U+rVV10 search for the lowest filling of the orbitals, 2 runs (26 atoms, 6 k-points, spin-polarised, light settings): 44 to 64 s each on 16 vCPUs (Intel Xeon).", "r²SCAN+U+rVV10 relaxation, 18 runs: from 21 s (26 atoms, 18 k-points, spin-polarised, 2 steps) to 6.3 min (52 atoms, 12 k-points, spin-polarised, 11 steps) on 16 vCPUs (Intel Xeon), summing to 50 min.", "r²SCAN+U+rVV10 relaxation, with its SCF unconverged (26 atoms, 36 k-points, spin-polarised, 1 step): 8.3 min on 16 vCPUs (Intel Xeon).", "r²SCAN+U+rVV10 relaxation, 7 runs (spin-polarised): from 24 min (26 atoms, 36 k-points, 12 steps) to 2.3 h (52 atoms, 45 k-points, 10 steps) on 32 vCPUs (Intel Xeon), summing to 8.7 h.", "r²SCAN+U+rVV10 single point, 3 runs (spin-polarised): from 6.5 min (26 atoms, 72 k-points) to 20 min (52 atoms, 45 k-points) on 32 vCPUs (Intel Xeon), summing to 39 min.", "r²SCAN+U+rVV10 single point with band energies, 3 runs (26 atoms, spin-polarised): from 42 s (24 k-points, bands at 12 k-points) to 4.8 min (72 k-points, bands at 146 k-points) on 16 vCPUs (Intel Xeon), summing to 7.2 min.", "r²SCAN+U+rVV10+SOC single point with band energies (26 atoms, 24 k-points, bands at 12 k-points): 2.2 min on 16 vCPUs (Intel Xeon).", "Together these used 334 vCPU-hours."]}}